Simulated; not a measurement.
{"formula": "YbNi5", "space_group": "P6/mmm", "property": "surface energy and work function", "of": {"face": "(1 0 -1 0)", "terminations": ["YbNi, with Ni at 1.40 Å beneath it as cut", "Ni, with 2 Ni at 0.70 Å beneath it as cut"]}, "method": {"name": "r²SCAN on a slab", "program": "dft"}, "notes": ["The cut breaks 37.2 Yb–Ni (2.79 to 3.10 Å) and 26.5 Ni–Ni (2.40 to 2.79 Å) bonds per nm², for the two new faces together.", "The slab's two sides differ, so its energy and stress are their means, and any pair of numbers is in the order of the terminations.", "The slab is bare and stoichiometric. A learned potential (PET-OMat) chose its cut and starting positions, from which r²SCAN relaxed it, with its middle held.", "The values leave out spin–orbit coupling.", "The remaining notes are on the crystal's structure and ground state.", "r²SCAN binds trivalent Yb too weakly, by about 0.6 eV for each Yb atom beyond its usual error, and divalent YbCl₂ by 0.4, in our tests against measurement. It also puts Yb's filled 4f levels too high, which narrows the gap of a compound of divalent Yb or closes it.", "r²SCAN can give a metal moments that are too large, or that the real one lacks, and can choose the wrong order."], "caution": "Some of these results are doubtful; see the notes after them.", "values": {"mean_surface_energy_J_per_m2": null, "work_function_eV": null}, "structure": {"cell": {"a": 4.832, "c": 3.899}, "sites": [["Yb", "1a", 0, 0, 0], ["Ni", "2c", "1/3", "2/3", 0], ["Ni", "3g", 0.5, 0, 0.5]], "relaxed_in": "r²SCAN", "starting_structure": "a measured one from the Crystallography Open Database", "slab": {"atoms": 18, "thickness_A": 12.6, "surface_cell": {"a": 3.9, "b": 4.83, "gamma": 90.0}}}, "ground_state": {"method": "r²SCAN", "program": "dft", "energy_above_hull_meV_per_atom": 0, "magnetic_order": "ferromagnetic", "kind_of_order_is_decided_in_this_method": false}, "notes_on_the_results": {"notes": ["Those differ slightly, which adds to the error of any difference between the runs, and can by itself fail a check.", "The slab, or the cell that it's set against, may not have kept the crystal's state of spins and orbitals. So its figures are unreliable, and none is given as a value.", "The remaining notes are on the crystal's structure and ground state.", "The magnetic order is undecided, since the lowest states are too close to rank with confidence.", "Spin–orbit coupling takes the ground state's density of states at the Fermi level from 1.52 to 1.94 per eV per atom. So large a change may come from a sharp peak, and is then unreliable."], "on_the_method": {"known_error": "None applies, since it gives no value."}}, "run_times": {"this_property": ["The learned potential PET-OMat, first guess at the structure, which DFT may not use (6 atoms): 7 s on 4 vCPUs (Intel Xeon).", "The learned potential PET-OMat, screening and relaxations of candidate slabs, 3 runs (at most 96 atoms): from 35 s (1 face) to 2.5 min (12 faces) on 16 vCPUs, summing to 4.0 min.", "r²SCAN relaxation in a fixed cell (18 atoms, 80 k-points, spin-polarised, cell with vacuum, 5 steps): 28 min on 32 vCPUs (Intel Xeon).", "r²SCAN relaxation in a fixed cell (18 atoms, 64 k-points, spin-polarised, cell with vacuum, 5 steps): 24 min on 16 vCPUs (Intel Xeon).", "r²SCAN single point, with its SCF unconverged (18 atoms, 168 k-points, spin-polarised, cell with vacuum): 32 min on 16 vCPUs (Intel Xeon).", "r²SCAN single point (18 atoms, 168 k-points, spin-polarised, cell with vacuum): 49 min on 32 vCPUs (Intel Xeon).", "r²SCAN single point (18 atoms, 144 k-points, spin-polarised, cell with vacuum): 21 min on 16 vCPUs (Intel Xeon).", "r²SCAN single point (6 atoms, 2,448 k-points, spin-polarised): 2.6 min on 4 vCPUs (AMD EPYC 9R45).", "r²SCAN single point, 3 runs (spin-polarised): from 3.5 min (6 atoms, 2,688 k-points) to 17 min (24 atoms, 144 k-points, cell with vacuum) on 4 vCPUs (Intel Xeon), summing to 28 min.", "r²SCAN single point, 3 runs (spin-polarised): from 3.5 min (12 atoms, 1,242 k-points) to 20 min (48 atoms, 54 k-points, cell with vacuum) on 16 vCPUs (Intel Xeon), summing to 34 min.", "r²SCAN relaxation in a fixed cell (24 atoms, 64 k-points, spin-polarised, cell with vacuum, 4 steps): 11 s on one H100 GPU.", "r²SCAN relaxation in a fixed cell, 2 runs (48 atoms, 24 k-points, spin-polarised, cell with vacuum, 4 steps): 7.9 to 14 min each on 16 vCPUs (Intel Xeon).", "Together these used 80 vCPU-hours and 11 s of an H100.", "These runs were for 5 cuts of its faces together."]}}